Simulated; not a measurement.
{"formula": "AgCd2GaS4", "space_group": "Pmn2_1", "property": "the gap and the moments in a hybrid functional", "method": {"name": "a hybrid functional, starting from the crystal as relaxed in r²SCAN", "program": "dft", "settings": {"hybrid": "r2SCANh"}, "run_in": "r²SCANh", "as_run": ["The DFT code calculated the crystal as relaxed in r²SCAN, with no atom moved, in r²SCANh, which has 10% exact exchange at every range, with the rest of exchange and correlation from r²SCAN."], "in_general": "Bands and any moments are made self-consistent in the hybrid from the ground state's magnetic order, with atoms held and without spin–orbit coupling. The less a crystal screens, the more exact exchange it needs. In our tests against 125 nonmagnetic solids' measured gaps, HSE06 was mostly nearer where PBE0 gave under 5 eV, which averaged 0.5 too wide. PBE0 was nearer above. Beyond 6.5 eV both fell short. The DFT code gives the levels and the moments, and our own scripts find the band edges among them."}, "notes": ["The DFT code calculated the crystal as relaxed in r²SCAN, with no atom moved, in r²SCANh, which has 10% exact exchange at every range, with the rest of exchange and correlation from r²SCAN."], "values": {"band_gap_by_r²SCANh_in_eV": 2.21}, "structure": {"cell": {"a": 8.178, "b": 6.926, "c": 6.631}, "sites": [["Ag", "2a", 0, 0.1596, 0], ["Cd", "4b", 0.2472, 0.3239, 0.496], ["Ga", "2a", 0, 0.8228, 0.4998], ["S", "2a", 0, 0.1338, 0.6146], ["S", "2a", 0, 0.8201, 0.1557], ["S", "4b", 0.2324, 0.6749, 0.6125]], "relaxed_in": "r²SCAN", "starting_structure": "a measured one from the Crystallography Open Database"}, "notes_on_the_results": {"notes": ["Band gap (r²SCANh): 2.21 eV, direct, at Γ. r²SCAN's own gap is 1.59 eV, and direct."]}, "run_times": {"this_calculation": ["r²SCANh single point with band energies (16 atoms, 36 k-points, bands at 4 k-points): 63 s on 16 vCPUs (Intel Xeon)."]}}